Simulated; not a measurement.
{"fragment": "Ni(EtCp)2", "formula": "NiC14H18", "covered_by": "CH3CH(CH2)CH3*, 3 in the cell, or 1.8 a nm²", "abbreviations": {"CH3CH(CH2)CH3": "isobutyl, C4H9", "EtCp": "ethylcyclopentadienyl, C7H9"}, "face": "NiAl(110)", "about": "Part of a network of reactions for the thermal atomic layer deposition of NiAl on itself. The slab was cut from the crystal at rev-vdW-DF2's lattice (a = 2.881 Å), and is 6.2 Å thick, with its lowest 50% of atoms held and Al and Ni outermost. In rev-vdW-DF2 it had the lowest surface energy of 8 endings of 5 low-index faces that aren't polar, each in its smallest cell, at chemical potentials midway between those of the film's equilibria with its two neighbouring solids. In rev-vdW-DF2's tests of this slab with Cl, CO and an adatom, a finer k-mesh than the energies' moved an energy of adsorption by up to 0.02 eV (1.2%), a wider cell (where the site was the same) by 0.01 eV (1.1%), and more held layers by 0.04 eV (2.9%), where the percentages are of those energies' mean size.", "method": "Plane-wave PAW DFT in our DFT code. rev-vdW-DF2 made the structures and vibrations, from starts that learned potentials proposed, and r²SCAN+rVV10, optB88-vdW and RPBE are single points on those structures. optB88-vdW is close kin to rev-vdW-DF2, so their agreement shows little. RPBE has no dispersion, so it binds large fragments too weakly, to the slab and to each other. A star marks what is adsorbed. Energies are electronic, with no zero-point energy unless they say so. PET-MAD ran with D3 dispersion. The slab is Al56Ni56, with its lowest 56 atoms held, in a cell of 1.64 nm² by 27.5 Å, with a dipole correction. Its k-mesh is 2×2 shifted for structures and 3×3 for energies, which are extrapolated from a Gaussian smearing of 0.2 eV. Each energy had a search for lower electronic states. rev-vdW-DF2's also tested for a magnet, and the other methods have spin only where it found one. In a bond or a structure the slab's atoms are marked (s) and the layer's (l), and z is from the slab's highest atom under the layer alone. Atoms count as bonded within 1.22 times the sum of their covalent radii plus 0.1 Å, and hollows of different stacking aren't told apart. Wavenumbers are with the slab held still, so by the reduced mass the stretch of a bond to one of its atoms is too low, by up to about half where that atom is much the lighter. The layer is held still too, so the stretch of a heavy atom's bond to one of its light atoms can be several times too low. The layer's copies are spectators, and whatever the equation names is added to them. Every structure has that same count, which stay whole on the slab but are arranged anew, and its energy is taken against the layer alone, as its own search arranged it, which needn't be the lowest way. What is added can squeeze the spectators into the rest of a small cell, which can cost more than on a wide face at this coverage. Only a metal atom that is added, bare or in a complex, may bond to spectators, and not if one of its ligands is their like. Any other bond to one counts as another species, and so as another step. Whether such a layer would form, or last at a process's temperature, isn't tested here.", "the_layer_alone_in_rev-vdW-DF2": {"copies_by_their_bonds": {"C to 1 Al": 2, "C to 1 Al and 1 Ni": 1}}, "known_errors": ["Against 9 binding energies of H, O and small molecules on Ru, Rh and Ir, derived from measurements, the mean absolute error was 0.33 eV (29% of the mean size) in rev-vdW-DF2, 0.49 (43%) in r²SCAN+rVV10, 0.33 (29%) in optB88-vdW and 0.29 (25%) in RPBE. In rev-vdW-DF2, all of them were too strong. RPBE's error is mostly that of NH₃ and two alkanes, which it binds too weakly or not at all. In rev-vdW-DF2, 7 differences between them of over 0.2 eV (0.61 on average) were 25% off, and 100% had the right sign. So rev-vdW-DF2 missed our pass mark (0.2 eV and 25%, with differences under 50% off and 85% right in sign). Trends between faces are barely tested. No measured case had a halogen, a precursor or a large ligand, or was on Mo or a compound.", "In all 26 whole reactions that were checked against tabulated enthalpies (of metal halides, carbonyls and RuO₄), all four methods put the way from the gaseous precursor to the film too far uphill, by a mean 1.6 to 1.9 eV a molecule (47% to 57% of the mean size). Their spread doesn't show this error, and how it's shared among the steps is unknown.", "That check is of clean faces. Among spectators only two values were checked, water's binding among O on Ru and CO's barrier to burning among O on Rh (with 0.44 of a layer, against the measured 0.5), and the mean absolute error was 0.18 eV (20% of the mean size) in rev-vdW-DF2, 0.33 (37%) in r²SCAN+rVV10, 0.18 (21%) in optB88-vdW and 0.27 (30%) in RPBE. These are too few for a pass.", "A lower arrangement may exist. A fragment that is no step's reactant has seldom had such a start.", "Of 161 random states and tops on covered faces, a search twice as long from another seed found one lower by over 0.1 eV for 29 (18%), by 1.12 eV at most, and only a higher one for 25. It found one for 1 of the 2 that had none.", "In 14 random cases with no spin in the narrower cells, VASP's r²SCAN+rVV10 gave the saddles' heights over their two ends within 0.008 eV of this program's on average (1.0% of their mean size), and 0.04 eV at worst."], "search": "The learned potential PET-MAD relaxed 56 starts, and then 32 changes to the lowest. The starts brought the free molecule down onto the layer or into a hole in it, or took its poses from the clean face, so a lower form may lie behind a barrier. Another learned potential relaxed the lowest again. DFT relaxed 6 of the proposed structures. The given state is from one that was taken from the path of a step.", "reaction": "Ni(EtCp)2(g) → Ni(EtCp)2*", "its_energy_eV": {"covered": {"rev-vdW-DF2": -1.2, "r²SCAN+rVV10": -0.72, "optB88-vdW": -1.46, "RPBE": 0.29, "range": "1.75 eV, 191% of their mean size (0.74 eV without RPBE)", "signs": "differ, but only by RPBE's"}, "clean": {"rev-vdW-DF2": -1.04, "r²SCAN+rVV10": -1.03, "optB88-vdW": -1.14, "RPBE": 0.18}}, "rise_from_the_clean_face_eV": {"rev-vdW-DF2": -0.16, "r²SCAN+rVV10": 0.3, "optB88-vdW": -0.32, "RPBE": 0.11, "range": "0.62 eV, 279% of their mean size (0.62 eV without RPBE)", "signs": "differ"}, "in_rev-vdW-DF2": {"bonded": "C to 1 Ni (×2)", "bonded_on_the_clean_face": "no bond to the slab", "bonds_to_the_slab_Å": {"C10–Ni(s)": [2.21], "C12–Ni(s)": [2.13]}, "own_bonds_Å": {"C2–C6": 1.52, "Ni1–C9": 2.07, "C6–C9": 1.5, "C9–C10": 1.48, "C10–C12": 1.45, "Ni1–C14": 2.04, "C12–C14": 1.48, "Ni1–C16": 1.96, "C9–C16": 1.44, "C14–C16": 1.43, "C18–C22": 1.53, "Ni1–C25": 2.1, "C22–C25": 1.5, "Ni1–C26": 2.1, "C25–C26": 1.44, "Ni1–C28": 2.18, "C26–C28": 1.43, "Ni1–C30": 2.12, "C28–C30": 1.42, "Ni1–C32": 2.07, "C25–C32": 1.42, "C30–C32": 1.45}, "bader_charge_e": -0.07, "bader_charges_e": {"Ni1": 0.59, "C2": 0.03, "C6": 0.04, "C9": -0.1, "C10": -0.16, "C12": -0.15, "C14": -0.11, "C16": -0.13, "C18": 0.03, "C22": 0.07, "C25": -0.09, "C26": -0.13, "C28": -0.09, "C30": -0.11, "C32": -0.12}, "work_function_eV": {"the_layer_alone": 4.25, "with_it": 3.99}, "wavenumbers_cm-1": "31 39 50 51 60 75 85 94 102 121 130 163 179 217 225 239 240 266 272 316 321 349 407 420 458 478 561 577 588 619 622 749 751 760 765 793 806 814 824 833 839 859 865 888 900 968 970 986 1001 1002 1031 1037 1040 1048 1049 1051 1061 1152 1191 1203 1212 1240 1250 1257 1278 1292 1326 1333 1355 1356 1363 1366 1380 1384 1412 1425 1440 1443 1449 1453 1465 2737 2906 2933 2939 2946 2949 3006 3007 3009 3016 3053 3079 3103 3121 3122 3130 3136 3153", "to_the_nearest_spectators_Å": ["H4–H(l) 2.33", "H33–H(l) 2.45", "H20–H(l) 2.87"], "structure_Å": "Ni1 0.00 0.00 4.51; C2 2.16 -2.83 3.98; H3 2.01 -2.42 4.99; H4 3.04 -2.34 3.55; H5 2.40 -3.90 4.07; C6 0.93 -2.64 3.11; H7 0.08 -3.25 3.48; H8 1.15 -3.06 2.09; C9 0.49 -1.22 2.92; C10 -0.76 -0.83 2.23; H11 -1.67 -1.42 2.34; C12 -0.80 0.61 2.17; H13 -1.73 1.16 2.34; C14 0.44 1.07 2.83; H15 0.75 2.12 2.89; C16 1.30 -0.05 3.05; H17 2.37 -0.01 3.29; C18 -2.75 -2.67 5.00; H19 -2.05 -2.83 4.17; H20 -3.72 -3.09 4.69; H21 -2.40 -3.25 5.86; C22 -2.89 -1.19 5.34; H23 -3.63 -1.08 6.15; H24 -3.33 -0.65 4.48; C25 -1.62 -0.50 5.75; C26 -0.41 -1.11 6.25; H27 -0.25 -2.18 6.34; C28 0.51 -0.09 6.63; H29 1.51 -0.25 7.03; C30 -0.07 1.15 6.28; H31 0.39 2.13 6.40; C32 -1.39 0.90 5.75; H33 -2.10 1.66 5.42; Ni(s) -0.67 -0.06 0.15; H(l) 4.81 -1.97 2.07; H(l) -3.36 3.72 5.01; H(l) -4.76 -5.66 3.97"}, "notes": ["Ni(EtCp)2* is bound differently on the clean face (no bond to the slab), so the two faces' values are of unlike states."], "run_times": ["a search for a fragment's layers with the learned potential PET-MAD (255 atoms): 14,221 s on 16 vCPUs (Intel Xeon).", "anneals by molecular dynamics, and relaxations with a learned potential, and not DFT (151 atoms): 78 s on one shared H100.", "relaxations with a learned potential, and not DFT, 2 runs (151 to 184 atoms): 2 s each on one shared H100.", "rev-vdW-DF2 relaxation of a slab in our DFT code, 10 runs (151 to 184 atoms): 219 to 1,724 s each on 16 vCPUs (AMD EPYC, Intel Xeon).", "rev-vdW-DF2 single point on a slab in our DFT code, with a search for lower electronic states, 4 runs (151 to 184 atoms): 108 to 1,453 s each on 16 vCPUs (AMD EPYC, Intel Xeon).", "a search for a fragment's poses with the learned potential PET-MAD (145 atoms): 639 s on 16 vCPUs (AMD EPYC).", "a search for a fragment's poses among spectators with the learned potential PET-MAD (184 atoms): 1,117 s on 16 vCPUs (Intel Xeon).", "r²SCAN+rVV10 single point on a slab in our DFT code, with a search for lower electronic states, 2 runs (151 to 184 atoms): 313 to 1,090 s each on 16 vCPUs (AMD EPYC, Intel Xeon).", "optB88-vdW single point on a slab in our DFT code, with a search for lower electronic states, 2 runs (151 to 184 atoms): 102 to 321 s each on 16 vCPUs (AMD EPYC, Intel Xeon).", "RPBE single point on a slab in our DFT code, with a search for lower electronic states, 2 runs (151 to 184 atoms): 81 to 98 s each on 16 vCPUs (AMD EPYC).", "rev-vdW-DF2 single point on a slab in our DFT code, with a search for lower electronic states (184 atoms): 237 s on 32 vCPUs (AMD EPYC).", "rev-vdW-DF2 force constants of an adsorbate by finite differences in our DFT code, 6 runs (184 atoms): 995 to 3,781 s each on 16 vCPUs (AMD EPYC, Intel Xeon)."]}